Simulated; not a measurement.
{"formula": "Mn3B7O13I", "space_group": "F-43c", "property": "refractive index and optical absorption", "method": {"name": "r²SCAN+U by independent particles, moved to HSE06's gap, without excitons, local fields, phonons or spin–orbit coupling", "program": "dft", "known_error": "We have no test on magnets, and in our tests on 54 other crystals with direct gaps over 1.2 eV, it missed the refractive index measured below the gap by 3% on average."}, "notes": ["In a magnet one shift for all transitions is crude, and those within an ion's own shell, which colour many such crystals, are missing. If p, d or f levels of I form a band edge, spin–orbit coupling mixes them, which can brighten a weak or forbidden transition, though not one that parity forbids.", "The onsets share the error of HSE06's gap. We have no test on such salts of divalent manganese, and in our tests on ten ionic halides without moments, to which it gave 4 to 6 eV, HSE06 was 1.1 to 2.6 eV narrower than the measured band gap.", "Coordinates of k are in the reciprocal axes of the conventional cell.", "The remaining notes are on the crystal's structure and ground state.", "In our tests on oxides of divalent Mn or Ni, the gap in r²SCAN with a U was mostly too narrow, by up to 1.8 eV.", "r²SCAN+U can choose the wrong magnetic order, or give one to a crystal that really has none."], "caution": "Some of these results are doubtful; see the notes after them.", "values": {"refractive_index_at_long_wavelengths": 1.82, "electronic_permittivity": 3.31, "refractive_index_at_589_nm": 1.84, "abbe_number": 49, "onset_of_direct_absorption_at_1_per_μm_eV": 5.52, "onset_above_band_gap_eV": 0.06, "onset_of_direct_absorption_at_10_per_μm_eV": 6.15, "direct_absorption_at_589_nm_per_μm": 0, "efficiency_of_an_ideal_solar_cell_0.5_μm_thick_by_direct_absorption_percent": 0.0}, "structure": {"cell": {"a": 12.321}, "sites": [["Mn", "24c", 0, 0.25, 0.25], ["B", "24d", 0.25, 0, 0], ["B", "32e", 0.0794, 0.0794, 0.0794], ["O", "8a", 0, 0, 0], ["O", "96h", 0.022, 0.0938, 0.1798], ["I", "8b", 0.25, 0.25, 0.25]], "relaxed_in": "r²SCAN+U (U = 1.7 eV on Mn)", "starting_structure": "a calculated one from the Materials Project"}, "ground_state": {"method": "r²SCAN+U", "program": "dft", "energy_above_hull_meV_per_atom": 0, "magnetic_order": "antiferromagnetic"}, "notes_on_the_results": {"notes": ["Every transition is moved up by 1.02 eV, which makes the least direct gap 5.52 eV, as in HSE06. The band gap in HSE06 is 5.45 eV, and without phonons nothing is absorbed between the two.", "The transition across r²SCAN+U's least direct gap, at a point near k = (0.27, 0.27, 0.27), is weak: its Kane energy 2|p|²/m is 0.07 eV, as a mean over polarisations. Several states lie at each end, and the Kane energy is summed over those at one end. The first transition at that point whose mean Kane energy is 1 eV or more lies 0.71 eV higher.", "The polarisations' onsets lie close together: their spread, from where one reaches 1 per μm to where all do, is 0.01 eV.", "Up to 13 eV, the mean ε₂, smoothed by 0.1 eV, has peaks of 3.0 at 6.3 eV, 1.6 at 7.3 eV, 5.5 at 9.1 eV and 3.6 at 12.1 eV.", "The order of its spins splits polarisations that the given structure makes alike, so the spread of the onsets is unsure, and the birefringence may owe something to that order."]}, "run_times": {"this_property": ["HSE06 single point with band energies (48 atoms, 16 k-points, bands at 4 k-points, spin-polarised): 2.1 min on 16 vCPUs (AMD EPYC).", "r²SCAN+U single point with independent-particle optics (48 atoms, 5×5×5 k-mesh, 306 bands, k·p interpolation between the k-points, spin-polarised): 4.0 min on 16 vCPUs (AMD EPYC).", "r²SCAN+U single point with independent-particle optics (48 atoms, 5×5×5 k-mesh, 1 k-point for the optics, 102 empty bands, spin-polarised): 2.4 min on 16 vCPUs (AMD EPYC).", "Together these used 2.3 vCPU-hours."]}}